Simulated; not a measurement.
{"formula": "CePu3Br8", "space_group": "C2/m", "property": "electric field gradients and quadrupole couplings", "method": {"name": "r²SCAN+rVV10", "program": "dft", "known_error": "In our tests on 74 crystals, none a known magnet or with a U, 83 quadrupole couplings lay typically 10% from the measured ones, but small ones can be far off, and in four salts with nearly degenerate d orbitals Fe's Mössbauer splittings were mostly 1.6 to 3 times too large."}, "notes": ["The gradients are for atoms at rest. Vzz is the tensor's principal value of largest size. A coupling is the size of eQVzz/h, for the isotope's tabulated quadrupole moment Q (Stone, IAEA, INDC(NDS)-0833, 2021). A site's number counts its element's sites in the structure's order.", "Spin–orbit coupling is left out, which can move the gradients at and beside Ce and Pu. In our tests it moved some heavy elements' by next to nothing, and Bi's in Bi₂Se₃ by over half.", "The gradients are those of the magnetic state, whose order, uneven filling of the orbitals or slight distortion can give a site a gradient or an asymmetry that the structure's symmetry forbids. Where it makes a site's atoms differ, the largest is given. An NQR line leaves out the hyperfine field of that order, which would split it.", "The remaining notes are on the crystal's structure and ground state.", "r²SCAN leaves the 4f electron of trivalent Ce at the Fermi level, which can make an insulator a metal. A partly filled 4f shell has several states in r²SCAN, and a calculation can end in one that is up to 0.1 eV per atom above the lowest.", "A partly filled 5f shell has several states in r²SCAN, and a calculation can end in one that is up to 0.1 eV per atom above the lowest, with another gap and another ranking of the magnetic orders. In our tests, r²SCAN's volumes for metals with moments on plutonium ran from 6% too small to 10% too large.", "The ground state's moments on plutonium are the spins alone, without the orbital moments that spin–orbit coupling brings. The real moments on plutonium, and their order, may be quite different, and in many such metals they vanish.", "DFT can miss strong correlation in the 5f bands of plutonium, so the real states at the Fermi level may be quite different.", "Without a U, r²SCAN+rVV10 can turn an insulating oxide or halide with moments into a metal.", "r²SCAN+rVV10 can give a metal moments that are too large, or that the real one lacks, and can choose the wrong order."], "caution": "Some of these results are doubtful; see the notes after them.", "values": {"sites": {"Ce": {"Vzz_1e21_V_per_m2": null}, "Pu1": {"Vzz_1e21_V_per_m2": null}, "Pu2": {"Vzz_1e21_V_per_m2": null}, "Br1": {"Vzz_1e21_V_per_m2": -2.48, "asymmetry": 0.94, "Vzz_axis": "along b", "isotope": "79Br", "quadrupole_coupling_size_MHz": 18.5, "highest_NQR_line_MHz": 10.5}, "Br2": {"Vzz_1e21_V_per_m2": -3.15, "asymmetry": 0.82, "Vzz_axis": "along b", "isotope": "79Br", "quadrupole_coupling_size_MHz": 23.5, "highest_NQR_line_MHz": 13.0}, "Br3": {"Vzz_1e21_V_per_m2": 3.3, "asymmetry": 0.97, "isotope": "79Br", "quadrupole_coupling_size_MHz": 24.6, "highest_NQR_line_MHz": 14.1}}}, "structure": {"cell": {"a": 15.878, "b": 7.611, "c": 8.567, "beta": 130.34}, "sites": [["Ce", "2a", 0, 0, 0], ["Pu", "2b", 0, 0.5, 0], ["Pu", "4e", 0.25, 0.25, 0], ["Br", "4i", 0.2473, 0, 0.2687], ["Br", "4i", 0.2558, 0, 0.7356], ["Br", "8j", 0.0054, 0.2522, 0.732]], "relaxed_in": "r²SCAN+rVV10", "starting_structure": "a calculated one from the Alexandria database"}, "ground_state": {"method": "r²SCAN+rVV10", "program": "dft", "energy_above_hull_meV_per_atom": 65, "magnetic_order": "antiferromagnetic"}, "notes_on_the_results": {"notes": ["In 10²¹ V/m², Vzz comes out as −5.45 (asymmetry 0.84) at Ce, +16.0 (asymmetry 0.78) at Pu1 and +19.7 (asymmetry 0.20) at Pu2. That isn't given as a value, since the f shell may be partly filled, and this calculation can't be relied on for which of its orbitals are filled.", "Where the asymmetry is near 1, Vzz's sign and axis say little.", "The remaining notes are on the crystal's structure and ground state.", "Spin–orbit coupling takes the ground state's density of states at the Fermi level from 0.23 to 0.35 per eV per atom."]}, "run_times": {"this_property": ["r²SCAN+rVV10 single point with electric field gradients, with its SCF unconverged, 4 runs (24 atoms, spin-polarised): from 13 min (120 k-points) to 30 min (240 k-points) on 16 vCPUs (Intel Xeon), summing to 71 min.", "r²SCAN+rVV10 single point with electric field gradients, 2 runs (24 atoms, 240 k-points, spin-polarised): 30 to 41 min each on 32 vCPUs (Intel Xeon).", "r²SCAN+rVV10 single point with electric field gradients (24 atoms, 120 k-points, spin-polarised): 37 min on 16 vCPUs (Intel Xeon).", "r²SCAN+rVV10 single point, with its SCF unconverged (24 atoms, 120 k-points, spin-polarised): 7.9 min on 16 vCPUs (Intel Xeon).", "r²SCAN+rVV10 single point (24 atoms, 120 k-points, spin-polarised): 56 min on 32 vCPUs (Intel Xeon).", "Together these used 99 vCPU-hours."]}}